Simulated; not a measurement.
{"material": "amorphous SiO₂/largely crystalline HfO₂ with an oxide layer of 75% Gd and 25% Dy", "family": "dipole layers between amorphous silica and largely crystalline hafnia", "design": {"dopant": "Dy", "codopant": "Gd", "share": 75}, "added_cations_1e14_per_cm2": {"Dy": 1.81, "Gd": 5.44}, "method": "Learned potentials made this structure. NEP89 quenched the two films, and PET-MAD relaxed them, and then, with every mass set to 25 u, melted the middle of the stack at 5000 K, held it at 3200 K for 4.5 ps, cooled it to 1400 K in 9 ps and then to 100 K, and relaxed it. r²SCAN in VASP at 420 eV (PAW, Γ point, dipole correction) then relaxed it for up to 12 steps, towards 0.12 eV/Å. Atoms tagged 0 stayed where the potentials put them, and those tagged 2 moved as one body. A threshold shift is the vacuum step of a blank, which is the same stack with a layer of HfO₂, less this stack's. The learned potential is poor for open 4f shells, so it melted Y in place of Dy, and only the DFT relaxation tells the two apart. There Dy is trivalent, with its 4f electrons held in the core, so their levels are left out of the gap. The learned potential is poor for open 4f shells, so it melted Y in place of Gd, and only the DFT relaxation tells the two apart. There Gd is trivalent, with its 4f electrons held in the core, so their levels are left out of the gap. Our DFT code has no PAW file of Eu, Gd or Yb with 4f in the core, so VASP calculated these cells. The undoped ones are our DFT code's.", "check_against_measurements": "This method missed its check: for six elements, differences between mean shifts were 0.32 V off, where 0.25 was allowed and predicting no change gives 0.44. That supports a large change's direction, and not its size. The other quantities are unchecked. Measured with Dy alone, in other stacks: about −0.25 V from a 1 nm cap, of which an unknown share reached the interface (Van Elshocht et al., Journal of Vacuum Science and Technology B 27, 209, 2009). Measured with Gd alone, in other stacks: about −0.35 V from a cap of unknown dose, though +0.11 V without the gate's silicon overlayer (Caraveo-Frescas et al., Applied Physics Letters, 2012).", "limits": "There is no silicon channel, gate metal or fixed charge, and the layer was put at the interface by hand. The potentials have no explicit long-range electrostatics. PET-MAD's energies favour large dipoles more than r²SCAN's do, so it probably exaggerates differences between layers. The slab's free faces can set its gap. The melt's height is fixed by an assumed volume for each oxide, which the added thickness mostly repeats.", "note": "This is one small glass. Its step scatters from glass to glass by 0.6 to 1.2 V, depending on the layer, so only the mean of many is a prediction. A state's shares are of its weight inside VASP's PAW spheres, and another division would give other shares.", "caution": "Some of these results are doubtful; see the notes after them.", "zero_of_the_shifts": "The blank only adds HfO₂ to HfO₂, which should shift nothing, yet its vacuum step lies 0.26 ± 0.05 V from that of the stack with no layer, for an unknown cause. So the zero of these shifts is unsure by about that much, and those from the blank were mostly more negative than the measured ones.", "threshold_shift_of_all_cells_V": {"mean": -0.475, "standard_error": 0.069, "cells": 128, "mean_from_the_stack_with_no_layer": -0.21}, "r2SCAN": {"vacuum_step_hafnia_less_silica_eV": -0.639, "slab_gap_eV": 4.443, "highest_filled_state_shares": {"O": 0.92, "Si": 0.0, "Hf": 0.06, "Gd": 0.02, "Dy": 0.0}, "lowest_empty_state_shares": {"O": 0.1, "Si": 0.02, "Hf": 0.01, "Gd": 0.59, "Dy": 0.29}, "threshold_shift_V": -0.776, "largest_force_left_eV_per_angstrom": 0.775, "dopants": {"Dy": {"effective_coordination_number": 4.5, "oxygen_bond_angstrom": 2.194, "share_of_its_oxygens_on_Si": 0.75, "share_of_its_oxygens_on_Hf": 0.25}, "Gd": {"effective_coordination_number": 5.23, "oxygen_bond_angstrom": 2.286, "share_of_its_oxygens_on_Si": 0.41, "share_of_its_oxygens_on_Hf": 0.66}}, "Si_O_Si_bridges": 41, "oxygens_on_one_Si": 14, "O_O_bonds": 0}, "structure_from_the_learned_potentials": {"cell_angstrom": [10.5, 10.5, 29.0], "elements": "O O O O O Si Si O Si Si Si O Si Si O O O Si O Si Si O O Si Si Si O O O O O Si O O O O O O O O Si O O O Si O O O O O O O O Si O O O Si Si O Si Si Si O Si O Si O O O O O Hf O O O Hf O Hf O O O O O O O Hf O O O Hf Hf O O O O Hf O O O O O O Hf Hf O Hf O Hf O O Hf O O Hf Hf O O Hf O Hf O Hf O Hf O Hf O O Hf O Hf O O Hf O O O O O O O Hf Hf Gd O Gd O O Gd Gd O Gd O O Gd Dy O O O O O O Dy", "tags": "10101100000011110010110100110001001100111010000101011100101101001011011021122222121211221221222121211111111222211122211221121112221212122121121111111111111111111111", "positions_angstrom": [[10.13, 8.379, 11.275], [6.463, 9.793, 5.094], [7.366, 4.074, 11.834], [7.145, 3.904, 5.474], [3.782, 2.629, 16.078], [9.395, 0.878, 8.868], [5.062, 9.721, 5.932], [4.737, 3.018, 6.018], [2.286, 0.317, 6.011], [1.471, 7.931, 7.28], [6.609, 5.971, 8.367], [3.157, 4.156, 7.748], [0.937, 7.505, 15.276], [8.762, 4.914, 11.676], [1.168, 8.182, 8.9], [1.849, 3.194, 14.541], [5.326, 6.929, 7.992], [5.747, 4.28, 6.209], [2.413, 6.988, 12.077], [3.699, 2.698, 7.207], [0.624, 9.042, 10.192], [4.992, 3.524, 10.723], [3.79, 0.089, 5.375], [2.389, 1.956, 15.527], [8.681, 3.822, 6.042], [6.807, 9.943, 8.361], [10.259, 10.308, 9.687], [4.375, 8.663, 11.11], [4.597, 8.189, 5.822], [6.177, 4.528, 7.76], [0.676, 4.201, 8.386], [4.253, 2.219, 9.999], [8.748, 3.639, 7.662], [8.982, 10.395, 5.154], [8.567, 6.455, 12.05], [6.53, 5.715, 9.971], [1.889, 9.407, 6.723], [8.011, 6.479, 7.646], [9.738, 2.275, 9.604], [7.77, 0.69, 8.866], [2.168, 4.16, 9.041], [4.516, 2.015, 8.426], [1.331, 1.667, 16.701], [9.978, 0.842, 7.371], [9.97, 1.032, 5.755], [5.452, 10.163, 7.471], [8.366, 7.775, 5.331], [2.677, 2.835, 10.049], [2.732, 6.909, 7.028], [1.925, 9.448, 11.13], [0.962, 0.732, 5.147], [2.724, 0.592, 14.704], [4.689, 0.823, 10.705], [2.994, 8.496, 11.898], [9.45, 2.54, 5.395], [2.49, 1.681, 6.885], [10.038, 4.477, 12.638], [7.912, 9.303, 5.672], [5.476, 9.855, 10.983], [6.329, 9.268, 9.711], [9.066, 6.73, 6.386], [6.035, 4.751, 11.198], [4.341, 6.862, 6.683], [4.889, 5.607, 5.778], [3.166, 9.578, 14.902], [9.337, 5.275, 5.704], [9.713, 3.75, 8.952], [6.464, 9.912, 12.212], [0.046, 7.358, 6.716], [2.378, 5.37, 10.043], [9.256, 4.767, 10.106], [7.828, 9.237, 7.306], [9.541, 9.44, 22.366], [4.576, 5.957, 16.064], [9.065, 4.171, 18.249], [0.153, 0.69, 22.087], [6.872, 7.69, 23.457], [5.721, 2.44, 23.897], [4.281, 2.438, 22.377], [2.913, 9.431, 23.839], [7.43, 8.014, 14.37], [0.468, 5.94, 23.902], [0.902, 4.439, 19.41], [5.721, 5.943, 23.897], [3.677, 4.426, 18.068], [9.321, 2.45, 20.23], [6.873, 4.19, 23.463], [2.911, 5.935, 23.85], [6.894, 9.458, 19.184], [0.154, 4.188, 22.09], [9.538, 2.44, 22.369], [2.912, 7.878, 19.759], [2.876, 0.688, 21.892], [5.401, 4.188, 22.081], [2.912, 2.43, 23.856], [4.275, 7.867, 18.25], [9.539, 5.94, 22.365], [4.112, 2.475, 20.217], [0.469, 2.437, 23.906], [6.355, 4.321, 18.036], [6.867, 2.219, 19.436], [4.108, 9.448, 20.371], [8.604, 0.41, 14.107], [2.751, 4.004, 19.811], [8.515, 7.502, 16.017], [6.533, 7.679, 16.824], [8.519, 0.685, 16.01], [5.402, 7.686, 22.071], [4.284, 5.936, 22.376], [2.878, 7.676, 21.891], [8.16, 2.444, 23.835], [7.854, 7.683, 19.832], [6.653, 0.618, 16.831], [3.809, 5.931, 20.111], [1.621, 7.685, 23.476], [1.619, 4.185, 23.482], [8.129, 4.19, 21.878], [0.266, 7.209, 16.701], [5.131, 5.929, 18.13], [8.129, 0.694, 21.877], [6.87, 0.691, 23.46], [8.884, 7.388, 18.164], [3.063, 0.661, 19.738], [8.16, 9.441, 23.827], [10.371, 5.811, 18.358], [9.266, 9.399, 16.419], [8.199, 0.762, 19.757], [2.876, 4.178, 21.898], [0.47, 9.438, 23.904], [4.286, 9.436, 22.369], [4.557, 9.301, 15.686], [1.621, 0.686, 23.478], [1.156, 7.184, 19.128], [0.157, 7.691, 22.082], [7.724, 4.162, 19.643], [5.721, 9.44, 23.89], [8.161, 5.944, 23.829], [1.857, 9.663, 19.199], [8.131, 7.688, 21.875], [9.291, 9.378, 20.211], [9.17, 5.94, 20.225], [5.399, 0.69, 22.075], [0.096, 2.667, 18.099], [5.565, 9.456, 17.63], [2.797, 4.697, 16.031], [3.445, 8.891, 13.446], [3.086, 4.879, 11.91], [5.091, 5.515, 12.279], [8.845, 5.661, 15.496], [5.345, 2.39, 17.73], [10.499, 9.14, 18.258], [0.754, 4.44, 16.901], [10.1, 4.034, 14.965], [9.5, 0.808, 18.206], [6.571, 6.173, 19.659], [5.443, 7.464, 14.779], [8.387, 9.224, 12.859], [1.533, 6.136, 14.593], [2.01, 8.682, 15.608], [4.312, 0.471, 18.171], [1.733, 2.13, 19.286], [10.244, 8.003, 14.267], [9.327, 2.477, 16.19], [0.169, 6.713, 12.567]]}, "structure_after_r2SCAN": {"cell_angstrom": [10.5, 10.5, 29.0], "elements": "O O O O O Si Si O Si Si Si O Si Si O O O Si O Si Si O O Si Si Si O O O O O Si O O O O O O O O Si O O O Si O O O O O O O O Si O O O Si Si O Si Si Si O Si O Si O O O O O Hf O O O Hf O Hf O O O O O O O Hf O O O Hf Hf O O O O Hf O O O O O O Hf Hf O Hf O Hf O O Hf O O Hf Hf O O Hf O Hf O Hf O Hf O Hf O O Hf O Hf O O Hf O O O O O O O Hf Hf Gd O Gd O O Gd Gd O Gd O O Gd Dy O O O O O O Dy", "tags": "10101100000011110010110100110001001100111010000101011100101101001011011021122222121211221221222121211111111222211122211221121112221212122121121111111111111111111111", "positions_angstrom": [[10.015, 8.308, 11.04], [6.463, 9.793, 5.094], [7.286, 4.013, 11.772], [7.145, 3.904, 5.474], [4.09, 2.617, 15.597], [9.345, 0.937, 8.846], [5.062, 9.721, 5.932], [4.737, 3.018, 6.018], [2.286, 0.317, 6.011], [1.471, 7.931, 7.28], [6.609, 5.971, 8.367], [3.157, 4.156, 7.748], [1.21, 7.432, 14.846], [8.66, 4.874, 11.587], [1.175, 8.21, 8.874], [2.364, 3.26, 13.869], [5.326, 6.929, 7.992], [5.747, 4.28, 6.209], [2.343, 7.042, 11.745], [3.699, 2.698, 7.207], [0.55, 9.082, 10.101], [4.874, 3.524, 10.755], [3.79, 0.089, 5.375], [2.736, 1.999, 14.935], [8.681, 3.822, 6.042], [6.807, 9.943, 8.361], [10.159, 10.334, 9.661], [4.186, 8.716, 10.632], [4.597, 8.189, 5.822], [6.177, 4.528, 7.76], [0.676, 4.201, 8.386], [4.228, 2.169, 9.999], [8.748, 3.639, 7.662], [8.982, 10.395, 5.154], [8.467, 6.417, 11.97], [6.466, 5.704, 9.964], [1.889, 9.407, 6.723], [8.011, 6.479, 7.646], [9.711, 2.311, 9.609], [7.721, 0.754, 8.8], [2.154, 4.032, 9.079], [4.516, 2.015, 8.426], [1.498, 1.869, 15.953], [9.978, 0.842, 7.371], [9.97, 1.032, 5.755], [5.452, 10.163, 7.471], [8.366, 7.775, 5.331], [2.625, 2.612, 9.917], [2.732, 6.909, 7.028], [1.79, 9.533, 11.081], [0.962, 0.732, 5.147], [3.058, 0.576, 14.228], [4.805, 0.818, 10.725], [2.934, 8.508, 11.609], [9.45, 2.54, 5.395], [2.49, 1.681, 6.885], [9.998, 4.411, 12.419], [7.912, 9.303, 5.672], [5.406, 9.756, 10.928], [6.459, 9.284, 9.756], [9.066, 6.73, 6.386], [5.955, 4.732, 11.175], [4.341, 6.862, 6.683], [4.889, 5.607, 5.778], [3.393, 9.54, 14.53], [9.337, 5.275, 5.704], [9.71, 3.778, 8.939], [6.209, 9.394, 12.284], [0.046, 7.358, 6.716], [2.222, 5.093, 10.251], [9.153, 4.831, 10.009], [7.828, 9.237, 7.306], [9.852, 9.412, 21.904], [4.874, 5.987, 15.579], [9.414, 4.127, 17.864], [0.465, 0.662, 21.624], [7.184, 7.662, 22.995], [6.033, 2.412, 23.434], [4.593, 2.41, 21.915], [3.224, 9.404, 23.377], [7.67, 8.004, 14.124], [0.78, 5.912, 23.44], [1.266, 4.367, 18.984], [6.033, 5.915, 23.434], [4.097, 4.417, 17.638], [9.714, 2.36, 19.778], [7.185, 4.163, 23.0], [3.223, 5.907, 23.388], [7.229, 9.418, 18.713], [0.466, 4.16, 21.628], [9.85, 2.412, 21.907], [3.25, 7.834, 19.332], [3.187, 0.66, 21.429], [5.713, 4.16, 21.618], [3.224, 2.403, 23.393], [4.584, 7.82, 17.834], [9.851, 5.912, 21.903], [4.429, 2.437, 19.766], [0.781, 2.41, 23.444], [6.73, 4.316, 17.572], [7.25, 2.198, 18.963], [4.439, 9.418, 19.919], [8.762, 0.41, 13.639], [3.132, 3.994, 19.358], [8.756, 7.387, 15.679], [6.795, 7.534, 16.504], [8.781, 0.569, 15.563], [5.714, 7.658, 21.609], [4.596, 5.908, 21.914], [3.19, 7.648, 21.428], [8.472, 2.416, 23.372], [8.157, 7.674, 19.392], [6.929, 0.497, 16.353], [4.119, 5.899, 19.705], [1.933, 7.658, 23.014], [1.931, 4.157, 23.02], [8.441, 4.162, 21.415], [0.573, 7.062, 16.271], [5.564, 5.967, 17.598], [8.44, 0.666, 21.415], [7.181, 0.663, 22.998], [9.218, 7.324, 17.759], [3.396, 0.619, 19.282], [8.472, 9.413, 23.365], [10.71, 5.76, 17.985], [9.545, 9.292, 15.961], [8.563, 0.734, 19.303], [3.188, 4.15, 21.436], [0.782, 9.41, 23.441], [4.598, 9.408, 21.906], [4.778, 9.206, 15.292], [1.933, 0.658, 23.016], [1.504, 7.135, 18.699], [0.469, 7.663, 21.62], [8.03, 4.166, 19.198], [6.033, 9.412, 23.428], [8.473, 5.916, 23.367], [2.217, 9.618, 18.748], [8.443, 7.66, 21.412], [9.606, 9.346, 19.763], [9.495, 5.909, 19.793], [5.711, 0.662, 21.613], [0.406, 2.634, 17.679], [5.864, 9.375, 17.184], [3.115, 4.681, 15.672], [3.592, 8.792, 13.09], [3.021, 4.886, 12.211], [5.123, 5.577, 12.305], [9.034, 5.555, 15.132], [5.694, 2.354, 17.255], [10.839, 9.071, 17.8], [1.031, 4.416, 16.506], [10.296, 3.91, 14.65], [9.871, 0.744, 17.748], [6.91, 6.143, 19.222], [5.626, 7.431, 14.059], [8.414, 9.156, 12.533], [1.898, 6.083, 14.15], [2.168, 8.715, 15.217], [4.648, 0.409, 17.733], [2.147, 2.089, 18.635], [10.476, 7.846, 13.868], [9.402, 2.419, 15.852], [0.191, 6.602, 12.143]]}, "notes_on_the_results": {"known_limit": "Where our DFT code holds a lanthanide's 4f shell in the core, it uses pslibrary's PAW files with an added f projector. That projector was set by agreement with VASP, so a repeat in VASP isn't wholly independent. "}, "run_times": ["melt and quench of 2 cells with the learned potential PET-MAD, 64 runs (164 atoms): 1,963 to 4,196 s each on 4 vCPUs (AMD EPYC, Intel Xeon).", "r²SCAN relaxation in VASP, 128 runs (164 atoms): 984 to 3,728 s each on 16 vCPUs (AMD EPYC, Intel Xeon).", "HSE06 single point in VASP, 4 runs (164 atoms): 1,331 to 1,927 s each on 16 vCPUs (AMD EPYC, Intel Xeon)."]}